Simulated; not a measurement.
{"property": "adsorption energy", "adsorbate": "ZnEt2", "adsorbate_name": "diethylzinc", "adsorbate_formula": "C4H10Zn", "surface": "bare rutile SnO₂(110)", "series": ["Adsorption of ZnEt2 on bare oxides, changing the oxide", "Adsorption of ZnEt2 on the bare (110) faces of rutile oxides, changing the metal", "Adsorption of ZnEt2 on rutile SnO₂(110), changing how the surface is ended"], "definition": "The energy of the slab with one adsorbate, less those of the relaxed clean slab and the free adsorbate, so that a negative one means binding. It has no zero-point, thermal or spin–orbit term.", "method": "Plane-wave PAW DFT, with a dipole correction and Gaussian smearing of 0.01 eV, extrapolated to none. r²SCAN+rVV10 relaxed the slabs at a cutoff of 570 eV with the Γ point. rev-vdW-DF2, RPBE-D3 and HSE06-D3 are self-consistent single points on those structures, at 510 eV. D3 is the dftd3 library's, with zero damping for RPBE and Becke–Johnson damping for HSE06. The free adsorbate is in a box, at Γ, relaxed from a conformer that the learned potential OrbMol chose. The DFT code's cutoffs are the middle of a smooth edge, and its single points have its search for lower electronic states. Its runs with the adsorbate are spin-polarised, with a free moment. This state may have a partly filled band, so it and the clean slab also had single points with a Γ-centred 3×3 mesh. Those raise its energy in r²SCAN+rVV10 by 0.30 eV (18% of the first value), and give the values here. The structures were relaxed on the first mesh, from which the levels, moments and other properties come too. The lowest few structures were ranked again on the denser mesh, which gives the other relaxed structures' energies.", "slab": "The slab was cut from the bulk crystal, with 4 trilayers, of which the lowest 2 are held. Its back is bare and relaxed. Its cell has 96 O and 48 Sn, and one adsorbate on one side, which is 0.78 per nm².", "search": "The learned potential PET-MAD with D3 and another learned potential proposed poses from 240 starts and 48 further moves. DFT took a few steps in 13 trials, and went on to relax 5. The search was for the whole molecule, and didn't look for its reactions, whose products may lie much lower. Starts were put in contact, so a barrier may lie between the gas and a structure here.", "known_errors": "Against 25 measured energies of small molecules on bare MgO, TiO₂ and ZnO, r²SCAN+rVV10 passed our check. It missed them by 0.12 eV on average (20% of their mean), always binding too strongly, and changes between like cases by 0.08 eV (23%). The other methods' errors in the energies were 9% in rev-vdW-DF2, 17% in RPBE-D3, 24% in HSE06-D3 and 19% in ωB97M-V. None of those adsorbates had Zn, so this case counts as unchecked. In 76 adsorptions of molecules on silicon and, less often, its oxide and nitride, mostly weak ones, the mean differences from our values corrected to CCSD(T) were 8% (0.05 eV) for r²SCAN+rVV10, 10% for rev-vdW-DF2, 12% for ωB97M-V, 15% for RPBE-D3 and 17% for HSE06-D3. In 70 random cases, two searches that were at least as thorough as this one differed by over 0.05 eV in five (by up to 1.2 eV, or about 50%), and in a sixth only one of them found a minimum with the molecule whole. So a lower structure is missed in a few per cent or more. In 25 cases, 1.3 to 2 times the area moved the energy by 0.02 eV on average (1%), and 0.19 at most. In 27 cases on nine crystalline faces, a slab half as thick again moved it by 0.01 eV on average (1%) and 0.08 at most, but on rutile TiO₂(110) the thickness moved it by up to 0.3 eV (12%).", "notes": ["Binding on this face changes with the number of layers. On the bare slab, split water is bound about 0.1 eV (6%) more weakly than with five or six."], "doubts": ["Some of these results are doubtful; see the notes after them."], "adsorption_energy_eV": {"r²SCAN+rVV10": -1.42, "rev-vdW-DF2": -1.29, "RPBE-D3": -1.09, "HSE06-D3": null}, "why_null": {"HSE06-D3": "It was run only on the first mesh, which is too coarse for this state."}, "agreement": "The 3 functionals agree on the sign. They span 0.33 eV, or 23% of r²SCAN+rVV10's value.", "energy_from_the_free_adsorbate_on_the_first_mesh_which_is_too_coarse_eV": {"r²SCAN+rVV10": -1.73, "rev-vdW-DF2": -1.6, "RPBE-D3": -1.39, "HSE06-D3": -1.44}, "lower_product_from_another_start": {"about": "So in r²SCAN+rVV10 the whole adsorbate is at best metastable. The barrier to this wasn't calculated and may be high, and other products may lie lower.", "mesh": "This state may have a partly filled band, so it and the clean slab also had single points with a Γ-centred 3×3 mesh. Those raise its energy in r²SCAN+rVV10 by 0.90 eV (23% of the first value), and give the values here. A rise from filling a band belongs to this coverage, and would be smaller for a more dilute adsorbate.", "binding": "It is split into C2H5Zn (bonded to the surface's O) and C2H5 (bonded to the surface's O). Within the adsorbate 1 Zn–C bond opened.", "energy_from_the_same_zero_eV": {"r²SCAN+rVV10": -2.99, "rev-vdW-DF2": -3.22, "RPBE-D3": -2.81, "HSE06-D3": null}, "why_null": {"HSE06-D3": "It was run only on the first mesh, which is too coarse for this state."}, "the_same_on_the_first_mesh_which_is_too_coarse_eV": {"r²SCAN+rVV10": -3.89, "rev-vdW-DF2": -4.11, "RPBE-D3": -3.7, "HSE06-D3": -3.81}}, "log10_of_the_desorption_rate_per_s": {"about": "Only an estimate, which takes the binding energy for the barrier. Its prefactor of 1e16 per second is assumed, and could be off by two or three powers of ten. Each 0.1 eV of error in the energy is about another, and r²SCAN+rVV10 mostly binds too strongly, so the true rate is probably higher, and may lie outside the range. A reaction may come first.", "150 °C": {"r²SCAN+rVV10": -1, "range_over_the_functionals": [-1, 3]}, "300 °C": {"r²SCAN+rVV10": 4, "range_over_the_functionals": [4, 6]}}, "in_r²SCAN+rVV10": {"geometry": {"about": "A bond here is a distance within 0.4 Å of the sum of two covalent radii, or 0.3 Å with H.", "binding": "Its Zn is bonded to 2 O of the surface.", "bonds_to_the_surface": {"adsorbate Zn (which had bonds to 2 C) to surface O (which had bonds to 2 Sn)": {"ang": [2.02, 2.16], "bond_index_ICOBI": [0.18, 0.13]}}, "height_of_its_lowest_Zn_over_the_outermost_O_ang": 1.33, "its_most_changed_bonds_free_and_adsorbed_ang": {"Zn–C": [[1.93, 2.104], [1.93, 2.005]], "C–C": [[1.534, 1.494], [1.534, 1.514]], "C–H": [[1.092, 1.107], [1.096, 1.087], [1.096, 1.089], [1.096, 1.091]]}, "angles_free_and_adsorbed_deg": {"at its bonded Zn": [[179.8], [110.5]]}, "largest_move_in_the_slab_but_for_H_ang": {"Sn": 0.26}, "shortest_distance_to_its_periodic_images_ang": 7.18}, "parts_of_the_energy_on_the_first_mesh_eV": {"straining_the_slab": 0.71, "straining_the_adsorbate": 1.69, "joining_the_two_in_those_shapes": -4.13}, "rVV10's_term_within_the_whole_eV": -0.46, "bader_charges_e": {"net_on_the_adsorbate's_atoms": 0.76, "at_its_closest_bonds_before_and_after": {"adsorbate Zn (which had bonds to 2 C)": [0.78, 1.04], "surface O (which had bonds to 2 Sn)": [-1.22, -1.3]}}, "dipole_of_the_free_adsorbate_debye": 0.04, "shift_of_the_vacuum_level_on_adsorption_eV": -1.56, "moments_muB": {"free_adsorbate": 0.0, "clean_slab": 0.0, "slab_with_the_adsorbate": 0.0, "of_which_on_the_adsorbate_by_hirshfeld": -0.96, "largest_on_an_atom_of_the_slab": {"Sn": 0.05}}, "other_relaxed_structures": [{"binding": "Its Zn is bonded to 1 O of the surface.", "closest_bonds": ["adsorbate Zn (which had bonds to 2 C) to surface O (which had bonds to 2 Sn), 2.01 Å"], "energy_from_the_same_zero_eV": -1.44}, {"binding": "1 of its C is bonded to 1 Sn of the surface.", "closest_bonds": ["adsorbate C (which had bonds to 1 C, 2 H and 1 Zn) to surface Sn (which had bonds to 5 O), 2.54 Å"], "energy_from_the_same_zero_eV": -1.23}], "structure": {"about": "In Å, from the slab's nearest atom, with z along the outward normal.", "cell_ang": [[11.709, 0.0, 0.0], [4.018, 10.997, 0.0], [0.0, 0.0, 37.0]], "adsorbate": ["Zn -0.73 -1.32 1.35", "C -0.37 -4.21 1.66", "C 0.36 -2.90 1.92", "H 0.30 -5.07 1.55", "H -1.08 -4.44 2.46", "H -1.02 -4.16 0.77", "H 1.26 -2.80 1.30", "H 0.67 -2.81 2.96", "C -2.82 -1.59 3.40", "C -1.83 -0.56 2.97", "H -2.34 -2.45 3.86", "H -3.51 -1.17 4.15", "H -3.44 -1.94 2.57", "H -2.22 0.29 2.40", "H -1.07 -0.28 3.69"], "nearest_atoms_of_the_slab": ["O 0.00 0.00 0.00", "O -2.37 -1.70 -0.01", "Sn -0.60 -4.47 -1.56", "O -2.64 -4.35 -1.29", "O 1.30 -7.21 0.02", "Sn -1.24 -0.78 -1.43", "O -0.02 -2.50 -1.40", "Sn 2.02 -2.64 -1.58", "O -1.21 -6.41 -1.26", "O 1.41 -4.56 -1.24", "O -5.13 -3.54 0.04", "O 2.59 -0.70 -1.24", "Sn -3.83 -2.64 -1.14", "Sn 2.62 -6.29 -1.15", "O 4.04 -2.73 -1.25", "O -2.43 0.93 -1.32", "Sn -3.23 -6.31 -1.56"]}}, "orbital_levels_from_the_vacuum_eV": {"about": "A thin slab's edges differ from a thick crystal's, and may be those of either face. An empty level within 1.2 eV of the vacuum is left out.", "r²SCAN+rVV10": {"clean_slab_over_the_whole_zone": {"highest_filled": -7.83, "lowest_empty": -6.4}, "free_adsorbate": {"highest_filled": -5.64}, "with_the_adsorbate_on_the_mesh": {"highest_filled": -5.16, "lowest_empty": -5.1, "shares_of_those_on_the_adsorbate": [0.04, 0.02]}}, "HSE06": {"clean_slab_over_the_whole_zone": {"highest_filled": -8.64, "lowest_empty": -6.22}, "free_adsorbate": {"highest_filled": -6.17}, "with_the_adsorbate_on_the_mesh": {"highest_filled": -5.12, "lowest_empty": -4.91, "shares_of_those_on_the_adsorbate": [0.03, 0.02]}}}, "notes_on_the_results": {"doubts": ["In HSE06, the DFT code gave the warning gap_may_close for the slab with the adsorbate.", "With the adsorbate the slab has little or no gap in r²SCAN+rVV10, so the energy may depend more than usual on the cell, the mesh and the functional.", "In the product from another start the highest filled level lies on the slab, and in HSE06 is 1.9 eV above that of the clean one, when both are counted from the vacuum on the slab's far side. That is close to the clean one's gap on the relaxations' mesh (2.4 eV), given that a transfer of charge also shifts the bands. So electrons have probably gone into the slab's conduction band. That energy may then depend more than usual on the coverage and the functional, and a self-trapped state, which could be lower, wasn't searched for."]}, "runs_below": "They are those on the slab with its adsorbate, and any that ran out of memory. The references' had like inputs, and are left out with their warnings. The first steps were stopped after six on purpose, which the DFT code can call a failure.", "run_times": ["run in the DFT code that needed more memory, 2 runs: 34 to 3,177 s each on 8 vCPUs (AMD EPYC).", "relaxations with a learned potential, and not DFT (159 atoms): 36 s on one shared H100.", "search for poses with the learned potential PET-MAD-S 1.6.0 and D3 (159 atoms): 1,665 s on 16 vCPUs (AMD EPYC).", "r²SCAN+rVV10 first steps from several poses in the DFT code, 4 runs (159 atoms): 587 to 723 s each on 8 vCPUs (AMD EPYC).", "r²SCAN+rVV10 relaxation, 5 runs (159 atoms): 455 to 1,613 s each on 8 vCPUs (AMD EPYC).", "r²SCAN+rVV10 single point, 10 runs (159 atoms): 142 to 542 s each on 16 vCPUs (AMD EPYC, Intel Xeon).", "r²SCAN+rVV10 relaxation (159 atoms): 673 s on 16 vCPUs (AMD EPYC).", "rev-vdW-DF2 and RPBE single points (159 atoms): 312 s on 16 vCPUs (AMD EPYC).", "HSE06 single point, 2 runs (159 atoms): 17 to 35 s each on one H200.", "rev-vdW-DF2 and RPBE single points (159 atoms): 104 s on 8 vCPUs (AMD EPYC).", "ωB97M-V single point (159 atoms): 36 s on one H200.", "r²SCAN+rVV10 single point (159 atoms): 1,483 s on 32 vCPUs (Intel Xeon).", "rev-vdW-DF2 single point (159 atoms): 304 s on 32 vCPUs (AMD EPYC).", "RPBE single point (159 atoms): 950 s on 32 vCPUs (Intel Xeon).", "rev-vdW-DF2 single point (159 atoms): 221 s on 16 vCPUs (Intel Xeon).", "RPBE single point (159 atoms): 154 s on 16 vCPUs (Intel Xeon)."]}